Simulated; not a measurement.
{"formula": "Ti8PdZn3", "space_group": "P4/mmm", "property": "relaxed structure and formation energy", "method": {"name": "r²SCAN", "program": "dft", "known_error": "On alloys and other crystals with few anions or none in our tests, it missed measured formation enthalpies by 0.05 eV per atom and volumes by 1.5% on average. Its competing phases and elements may have used any of our builds. Put on one zero, their energies agreed within 0.13 meV per atom in nine of ten, but about one magnetic run in fifty ended in another state."}, "notes": ["A learned potential took the relaxation's first steps, and DFT finished it. No distortion of lower symmetry was looked for, except any that an order of spins or orbitals brings, so the crystal may be unstable against one.", "The hull is built from a list of measured and predicted phases of these elements, in the same method. Most of those were relaxed by a learned potential and then loosely by DFT, which in a few left the potential's cell as it was.", "In our tests the cohesive energies of 22 transition metals missed by 0.4 eV per atom on average, and a compound carries its elements' errors in proportion.", "The states at the Fermi level are averaged over about 0.1 eV.", "A label such as Ti1 counts that element's sites, in the structure's order.", "The formation energy is relative to ω-Ti (lower in r²SCAN than its usual form), fcc Pd (ferromagnetic in r²SCAN, unlike the real metal; the moments lower that metal by about 10 meV per Pd atom) and hcp Zn.", "Our list of phases has no other structure of this formula, so none was compared."], "structure": {"cell": {"a": 3.044, "c": 20.775}, "sites": [["Ti", "2g", 0, 0, 0.1672], ["Ti", "2g", 0, 0, 0.3308], ["Ti", "2h", 0.5, 0.5, 0.0816], ["Ti", "2h", 0.5, 0.5, 0.4177], ["Pd", "1a", 0, 0, 0], ["Zn", "1b", 0, 0, 0.5], ["Zn", "2h", 0.5, 0.5, 0.2487]], "relaxed_in": "r²SCAN", "before_relaxation": {"source": "a guess, made by putting other elements into another crystal's structure, and relaxing or resizing it with learned potentials", "space_group": "P4/mmm", "cell": {"a": 3.014, "c": 21.247}, "sites": [["Ti", "2g", 0, 0, 0.1691], ["Ti", "2g", 0, 0, 0.3313], ["Ti", "2h", 0.5, 0.5, 0.0824], ["Ti", "2h", 0.5, 0.5, 0.4183], ["Pd", "1a", 0, 0, 0], ["Zn", "1b", 0, 0, 0.5], ["Zn", "2h", 0.5, 0.5, 0.2496]]}}, "values": {"formation_energy_eV_per_atom": -0.251, "energy_above_hull_meV_per_atom": 0, "cohesive_energy_eV_per_atom": 4.08, "band_gap_eV": 0.0, "states_at_fermi_level_per_eV_per_atom": 0.78, "unenhanced_sommerfeld_coefficient_mJ_per_K2_per_mol_of_atoms": 1.85, "density_g_per_cm3": 5.91, "volume_Å3_per_atom": 16.04, "magnetic_order": "none", "dimensions_of_bonding": 3, "is_polar": false, "nearest_neighbours_Å": {"Ti–Pd": 2.74, "Ti–Zn": 2.74}, "neighbours": {"Ti1 and Ti2": "4 Zn at 2.74 to 2.75 Å and 9 Ti at 2.79 to 3.40 Å", "Ti3": "4 Pd at 2.74 Å and 9 Ti (4 at 2.79, 4 at 3.04 and 1 at 3.39 Å)", "Ti4": "4 Zn at 2.75 Å and 9 Ti (4 at 2.81, 4 at 3.04 and 1 at 3.42 Å)", "Pd": "8 Ti at 2.74 Å and 4 Pd at 3.04 Å", "Zn1 and Zn2": "8 Ti at 2.74 to 2.75 Å and 4 Zn at 3.04 Å"}, "lowest_mixture_of_other_formulas": [{"formula": "Ti2Zn", "space_group": "I4/mmm", "share_of_atoms": 0.5, "formation_energy_eV_per_atom": -0.18, "structure_is_from": "the Materials Project"}, {"formula": "Ti4PdZn", "space_group": "P4/mmm", "share_of_atoms": 0.5, "formation_energy_eV_per_atom": -0.323, "structure_is_from": "OQMD"}], "energy_above_that_mixture_meV_per_atom": 0}, "notes_on_the_results": {"notes": ["The relaxed crystal is itself among the listed phases, one built by analogy with a form of Ti₈NiCu₃.", "No lower state came from starting with parallel or opposed spins."]}, "run_times": {"relaxation_and_ground_state": ["The learned potential PET-MAD, first guess at the structure, which DFT may not use (12 atoms): 11 s on 4 vCPUs (Intel Xeon).", "r²SCAN single point, 12 runs (12 atoms): from 12 s (162 k-points, light settings) to 37 s (162 k-points, spin-polarised, light settings) on 4 vCPUs (AMD EPYC), summing to 4.3 min.", "r²SCAN single point (24 atoms, 98 k-points, spin-polarised, light settings): 31 s on 16 vCPUs (AMD EPYC).", "r²SCAN relaxation (12 atoms, 196 k-points, 6 steps): 12 s on 16 vCPUs (AMD EPYC).", "r²SCAN single point with band energies (12 atoms, 242 k-points, bands at 126 k-points): 11 s on 16 vCPUs (AMD EPYC).", "Together these used 32 vCPU-minutes."]}}